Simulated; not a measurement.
{"formula": "Na6NiF8", "space_group": "Fm-3m", "property": "magnetic ordering temperature, exchange couplings and magnons", "method": {"name": "r²SCAN+U (U = 2.4 eV on Ni) fit to collinear orders' energies, with a classical Monte Carlo", "program": "The DFT code and UppASD 6.0.2", "known_error": "On oxides and fluorides with a U it was mostly too low, and came within a quarter of the measured ordering temperature for 7 of 9 in our first test but only 1 of 11 in a second, where it gave 0.1 to 2 times the measured one, and it was far too high for a ferromagnetic iodide."}, "notes": ["These values belong to the calculated collinear order, which may well not be the real one, and another order would have others.", "The couplings are from the energies of collinear orders, with the relaxed crystal held. 4 runs were made, in cells of up to 30 atoms. The k-meshes have 36 points.", "The model leaves out anisotropy, which can hold a collinear order against a small gain.", "The Curie–Weiss temperature is much rougher than an ordering temperature, and can have the wrong sign where couplings compete.", "A coupling's neighbours are the number of such pairs that an atom of its first site has, on average.", "With the same couplings, quantum spins S would have mean-field and Curie–Weiss temperatures (S + 1)/S times as large as these classical ones.", "With a U the couplings and magnons may still be too strong. Classical spins order too low, which can hide that in the temperature.", "The remaining notes are on the crystal's structure and ground state.", "In our tests on five chlorides and bromides, the gap in r²SCAN with a U was up to 1.5 eV too narrow. We have tested no fluoride, whose gap may be several eV too narrow.", "r²SCAN+U can choose the wrong magnetic order, or give one to a crystal that really has none."], "caution": "Some of these results are doubtful; see the notes after them.", "structure": {"cell": {"a": 9.143}, "sites": [["Na", "24d", 0, 0.25, 0.25], ["Ni", "4a", 0, 0, 0], ["F", "8c", 0.25, 0.25, 0.25], ["F", "24e", 0.2207, 0, 0]], "relaxed_in": "r²SCAN+U (U = 2.4 eV on Ni)", "starting_structure": "a calculated one, made by putting other elements into a structure from the Materials Project or the Crystallography Open Database and relaxing it with the learned potential PET-OMat"}, "values": {"curie_temperature_K": null, "mean_field_temperature_K": null, "curie_weiss_temperature_K": -1.1, "model_keeps_the_order": false, "magnon_bandwidth_meV": null, "mean_spins_with_what_they_induce_μB": {"Ni": 2.0}, "chief_couplings": [{"pair": "Ni–Ni", "distance_Å": 6.47, "neighbours": 12, "J_meV": -0.02}, {"pair": "Ni–Ni", "distance_Å": 9.14, "neighbours": 6, "J_meV": 0.0}]}, "ground_state": {"method": "r²SCAN+U", "program": "dft", "energy_above_hull_meV_per_atom": 0, "magnetic_order": "ferromagnetic", "kind_of_order_is_decided_in_this_method": false}, "notes_on_the_results": {"notes": ["They are fitted to E = −Σ J e·e over pairs of unit vectors, so a positive J favours parallel spins. There are 2 couplings, out to 9.1 Å, which take in those of longer bonds. They have as many terms as there are energies, so nothing tests the fit. One of the orders lies 0.20 meV per spin below the calculated order.", "All of one atom's couplings add up to: Ni −0.30 meV.", "Cooled in UppASD, the model ends in another collinear order, 0.20 meV per spin below this order. In that state the Ni–Ni pairs at 6.47 Å that are parallel in this order have a mean cosine of −0.33, and the Ni–Ni pairs at 9.14 Å that are parallel in this order have a mean cosine of +0.33.", "In a classical Monte Carlo (UppASD) the cooled state orders at 0.13 K, against 0.38 K in mean field. Since that state isn't the collinear order that was calculated, neither of its temperatures is given as a value.", "The remaining notes are on the crystal's structure and ground state.", "The magnetic order is undecided, since the lowest states are too close to rank with confidence.", "The gap depends on the order: in r²SCAN+U and on the same k-points, another state, with opposed spins and no net moment, has a gap that is 0.05 eV wider."]}, "run_times": {"this_property": ["r²SCAN+U single point, 4 runs (30 atoms, 36 k-points, spin-polarised): 20 to 29 s each on 4 vCPUs (Intel Xeon), summing to 94 s.", "UppASD, classical Heisenberg Monte Carlo temperature scan with the model's ground state (1 spin and 9 couplings per cell, supercells of some thousands of spins): 45 s on 16 vCPUs (AMD EPYC).", "Together these used 18 vCPU-minutes."]}}